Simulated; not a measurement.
{"formula": "Cu6SnWS8", "space_group": "F-43m", "property": "electric field gradients and quadrupole couplings", "method": {"name": "r²SCAN", "program": "dft", "known_error": "In our tests on 74 crystals, 83 quadrupole couplings of various elements lay typically 10% from the measured ones, and within 25% four times in five, though small ones can be far off."}, "notes": ["The gradients are for atoms at rest. Vzz is the tensor's principal value of largest size. A coupling is the size of eQVzz/h, for the isotope's tabulated quadrupole moment Q (Stone, IAEA, INDC(NDS)-0833, 2021). A site's number counts its element's sites in the structure's order.", "Spin–orbit coupling is left out, which can move the gradients at and beside Sn and W. In our tests it moved some heavy elements' by next to nothing, and Bi's in Bi₂Se₃ by over half.", "The remaining notes are on the crystal's structure and ground state.", "r²SCAN puts Cu's and Ag's filled d levels too high, so such a compound's gap is typically 0.6 to 1.1 eV too narrow, and can close."], "caution": "Some of these results are doubtful; see the notes after them.", "structure": {"cell": {"a": 10.808}, "sites": [["Cu", "24f", 0.2515, 0, 0], ["Sn", "4c", 0.25, 0.25, 0.25], ["W", "4a", 0, 0, 0], ["S", "16e", 0.3803, 0.3803, 0.3803], ["S", "16e", 0.8795, 0.8795, 0.8795]], "relaxed_in": "r²SCAN", "starting_structure": "a calculated one from the Materials Cloud three-dimensional crystals database, as copied in the data set Massive Atomic Diversity"}, "values": {"sites": {"Cu": {"Vzz_1e21_V_per_m2": 6.5, "asymmetry": 0.88, "Vzz_axis": "along ⟨110⟩", "isotope": "63Cu", "quadrupole_coupling_size_MHz": 34.6, "highest_NQR_line_MHz": 19.4}, "Sn": {"Vzz_1e21_V_per_m2": 0.0}, "W": {"Vzz_1e21_V_per_m2": 0.0}, "S1": {"Vzz_1e21_V_per_m2": 10.8, "asymmetry": 0.0, "isotope": "33S", "quadrupole_coupling_size_MHz": 18.2, "highest_NQR_line_MHz": 9.09}, "S2": {"Vzz_1e21_V_per_m2": -1.17, "asymmetry": 0.0, "isotope": "33S", "quadrupole_coupling_size_MHz": 1.96, "highest_NQR_line_MHz": 0.982}}}, "ground_state": {"method": "r²SCAN", "program": "dft", "energy_above_hull_meV_per_atom": 0, "magnetic_order": "none"}, "notes_on_the_results": {"notes": ["By Löwdin's projections, Cu's d orbitals hold 9.74 electrons, and dxy + dx²−y² − (dxz + dyz)/2 − dz² is +0.07, with z along the axis of Vzz. These counts move charge from anions to cations, so they compare only between sites with like neighbours, and to about 0.03 electron. A positive imbalance makes Vzz more positive, but uneven p orbitals, which aren't counted, often outweigh it.", "Where the asymmetry is near 1, Vzz's sign and axis say little.", "The remaining notes are on the crystal's structure and ground state.", "Learned potentials relaxed some other structures of this formula and put them higher, and DFT didn't calculate them, so one may still be lower."]}, "run_times": {"this_property": ["r²SCAN single point with electric field gradients (16 atoms, 5×5×5 k-mesh): 11 s on 4 vCPUs (AMD EPYC).", "r²SCAN single point (16 atoms, 5×5×5 k-mesh): 19 s on 4 vCPUs (AMD EPYC).", "Together these used 2.0 vCPU-minutes."]}}